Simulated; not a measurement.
{"formula": "Bi2SiO5", "space_group": "Cmc2_1", "property": "point defect", "of": {"defect": "P on Si's site"}, "method": {"name": "r²SCAN supercell at one k-point, searched from several starting structures in PBEsol, corrected for its size, and set against HSE06's band edges", "program": "VASP 6.6.1, with our DFT code for the band edges and the permittivity, and pydefect 0.10.1 for the correction", "known_error": "Twenty donors' levels were 0.15 eV from measured ones on average, but the seven deeper than 0.1 eV were 0.4 off and the worst 1.4; formation energies were 0.5 eV off for Schottky and Frenkel pairs, nearly all in halides, and a like calculation of neutral oxygen vacancies was 0.8 eV off."}, "notes": ["Charges from +1 to −1 were calculated, in a supercell of 64 atoms whose images lie 9.7 Å apart. There, at one mean-value k-point, away from Γ, VASP relaxed ten defect structures with PBEsol, and then, with r²SCAN, the best at each charge that the defect held. A relaxation stops, often at its first step in the second functional, once it is predicted to gain under 4 meV more in the first or 8 meV in the second, and that gain is counted. One that runs out of steps may have up to 50 meV left. The size correction (after Kumagai and Oba) uses a static permittivity of 16 to 46 by axis.", "Only the nearest neighbours are listed, so longer bonds may be left out. In such a compound of Bi, HSE06's gap may be too wide as well as too narrow, and the levels' depths err with it. The edges' error also passes into the formation energies of charged states, and of those with a shallow or localised carrier.", "The remaining notes are on the crystal's structure and ground state.", "With spin–orbit coupling a gap in r²SCAN is usually too narrow, so it needn't be nearer the real one than the gap without."], "values": {"host_band_gap_eV": 4.02, "stable_charges": [1, -1], "transition_levels": [{"charges": "+1/-1", "above_valence_band_eV": 3.75, "below_conduction_band_eV": 0.27}], "formation_energy_with_fermi_level_at_valence_band_top_eV": {"+1": -1.76, "-1": 5.75}, "formation_energy_with_fermi_level_in_mid_gap_eV": 0.26, "growth_for_these_energies": {"favours_the_defect": "most", "chemical_potentials_from_elements_at_0_K_eV": {"P": -4.11, "Si": -5.14}, "in_equilibrium_with": ["the phases into which the crystal would decompose, in its place", "elemental Bi", "solid Bi₄Si₃O₁₂ from the Materials Project", "solid Bi₁₅O₂₁(PO₄) from the Materials Project"]}}, "structure": {"cell": {"a": 15.236, "b": 5.49, "c": 5.34}, "sites": [["Bi", "8b", 0.1654, 0.2186, 0], ["Si", "4a", 0, 0.3223, 0.4382], ["O", "4a", 0, 0.4777, 0.7036], ["O", "8b", 0.0909, 0.1741, 0.4179], ["O", "8b", 0.2512, 0.4864, 0.2248]], "relaxed_in": "r²SCAN", "starting_structure": "a calculated one from the Materials Project"}, "ground_state": {"method": "r²SCAN", "program": "our DFT code", "energy_above_hull_meV_per_atom": 11, "magnetic_order": "none"}, "notes_on_the_results": {"notes": ["Aligned by the mean electrostatic potential, HSE06's valence-band top lies 0.55 eV below r²SCAN's, and its conduction-band bottom 0.20 eV above r²SCAN's, whose gap is 3.27 eV with the supercell's settings. These values leave out spin–orbit coupling, which narrows the ground state's gap by 0.35 eV. Unless it is said below, a deep level stays put while those edges move, so its depth changes by that edge's shift.", "The level (+1/−1) takes more than one electron at once (negative U), and there the charge 0 lies 0.26 eV higher by a hydrogen-like estimate.", "At a charge of +1, it has 4 O at 1.51 to 1.59 Å, where Si had 4 O at 1.61 to 1.67 Å. At a charge of −1, it has 3 O at 1.58 to 1.69 Å, where Si had 4 O at 1.61 to 1.67 Å, and lies 0.9 Å off the site, and 2 O atoms have moved 0.9 to 1.1 Å off their sites.", "These energies put the crystal 11 meV per atom above its competing phases of other formulas, which is within the functional's error, so it is taken as level with them, which narrows the chemical potentials' range or fixes them.", "O₂ is taken as no richer than at 1000 K and 1 bar, and all else is at 0 K. With the Fermi level less than 1.76 eV above the valence-band top its energy is below zero, so it would form until it had pushed the Fermi level back.", "The remaining notes are on the crystal's structure and ground state.", "Without spin–orbit coupling, a wide gap in r²SCAN of an oxide of Bi is typically within about 10% of the measured edge of absorption."]}, "run_times": {"this_property": ["Our DFT code, HSE06 single point (16 atoms, 24 k-points): 20 s on 16 vCPUs (AMD EPYC).", "Our DFT code, r²SCAN single point with band energies (16 atoms, 100 k-points, bands at 4 k-points): 19 s on 4 vCPUs (AMD EPYC).", "Our DFT code, r²SCAN DFPT Γ-point phonons, permittivity and Born charges with their ground state (16 atoms, 36 k-points, 36-point k-mesh for the density and further k-points of its own for the field's response): 72 s on 4 vCPUs (AMD EPYC 9R05).", "Our DFT code, r²SCAN DFPT Γ-point phonons with their ground state (16 atoms, 200 k-points): 54 s on 16 vCPUs (AMD EPYC).", "pydefect, finite-size charge corrections, 9 runs: 2 to 4 s each on 4 vCPUs, summing to 23 s.", "Its runs, timed or not, include those on the perfect crystal, and any on an element, but not those behind its hull of competing phases."]}}